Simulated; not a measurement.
{"formula": "C10H9NO5S", "space_group": "P-1", "property": "band gap under pressure", "method": {"name": "r²SCAN+rVV10, from cells of slightly less and more volume with the shape and atoms relaxed, at 0 K", "program": "dft", "known_error": "In our tests of r²SCAN on nine mostly stiff crystals without moments, the gap's dE/d ln V was on average 1.0 eV from the measured one and its dE/dP 7 meV per GPa, though a soft crystal's error per GPa can be many times that."}, "notes": ["Its molecules, chains or layers are only weakly bound to one another, so the modulus, and any slope per GPa, is rough.", "The remaining notes are on the crystal's structure and ground state.", "In a crystal of molecules, the gap in r²SCAN+rVV10 was typically 35 to 45% narrower than by G₀W₀ in our tests."], "caution": "Some of these results are doubtful; see the notes after them.", "values": {"gap_slope_with_pressure_meV_per_GPa": -87.9, "gap_slope_with_log_volume_eV": 0.96, "least_direct_gap_slope_with_log_volume_eV": 0.71, "hydrostatic_bulk_modulus_GPa": 10.9}, "structure": {"cell": {"a": 7.717, "b": 8.198, "c": 8.7, "alpha": 104.74, "beta": 100.57, "gamma": 94.51}, "sites": [["C", "2i", -0.0002, 0.2658, 0.1807], ["C", "2i", 0.05, 0.754, 0.2564], ["C", "2i", 0.0548, 0.2985, 0.0359], ["C", "2i", 0.0726, 0.7705, 0.1068], ["C", "2i", 0.1099, 0.3354, 0.7397], ["C", "2i", 0.2147, 0.384, 0.0305], ["C", "2i", 0.2408, 0.4016, 0.8811], ["C", "2i", 0.2486, 0.9037, 0.7601], ["C", "2i", 0.3546, 0.7781, 0.6698], ["C", "2i", 0.4772, 0.2655, 0.5318], ["H", "2i", 0.1315, 0.3549, 0.6257], ["H", "2i", 0.153, 0.8067, 0.3649], ["H", "2i", 0.1461, 0.9364, 0.6725], ["H", "2i", 0.3166, 0.4332, 0.1404], ["H", "2i", 0.337, 1.021, 0.8275], ["H", "2i", 0.363, 0.4705, 0.8741], ["H", "2i", 0.3576, 0.2765, 0.4486], ["H", "2i", 0.4465, 0.2005, 0.6197], ["H", "2i", 0.4497, 0.6084, 0.4078], ["O", "2i", 0.078, 0.3151, 0.3216], ["O", "2i", 0.2888, 0.0538, 0.1433], ["O", "2i", 0.381, 0.6432, 0.6945], ["O", "2i", 0.4114, 0.7834, 0.0837], ["O", "2i", 0.4128, 0.8399, 0.5583], ["N", "2i", 0.1631, 0.8379, 0.8697], ["S", "2i", 0.2596, 0.8738, 0.0666]], "relaxed_in": "r²SCAN+rVV10", "starting_structure": "a measured one from the Crystallography Open Database"}, "ground_state": {"method": "r²SCAN+rVV10", "program": "dft", "energy_above_hull_meV_per_atom": 265, "band_gap_eV": 3.78, "magnetic_order": "none"}, "notes_on_the_results": {"notes": ["With 2% less and more volume (steps of 0.02 in ln V), and the shape and atoms relaxed, the pressure changes by +0.23 and −0.21 GPa, which is a bulk modulus of 10.9 GPa. Each 1% of volume changes a by 0.27%, b by 0.46% and c by −0.06%, and the angles too.", "The r²SCAN+rVV10 gap changes by −18 meV when squeezed and by +21 meV when stretched, so dE/d ln V is 0.96 eV and dE/dP is −87.9 meV per GPa.", "The least direct gap changes by −13 meV when squeezed and by +15 meV when stretched, so its dE/d ln V is 0.71 eV and its dE/dP is −65.1 meV per GPa.", "A slope of under 1 eV in the volume is within the method's error, so even its sign is unsure.", "The remaining notes are on the crystal's structure and ground state.", "Its volume ends 5% smaller than in the measured structure from which it began. The calculation leaves out thermal and zero-point expansion."]}, "run_times": {"this_property": ["r²SCAN+rVV10 relaxation in a fixed cell, 11 runs (52 atoms, 96 k-points): from 35 s (1 step) to 3.9 min (12 steps) on 16 vCPUs, summing to 23 min.", "r²SCAN+rVV10 single point with band energies, 3 runs (52 atoms, 18 k-points): from 17 s (bands at 56 k-points) to 27 s (bands at 65 k-points) on 16 vCPUs (Intel Xeon), summing to 64 s.", "Together these used 6.5 vCPU-hours."]}}